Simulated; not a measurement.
{"formula": "Mo2O5", "space_group": "I-4", "property": "plasma frequency and Fermi velocity", "method": {"name": "r²SCAN+U (U = 2.7 eV on Mo)", "program": "The DFT code and BoltzTraP2 26.3.1", "known_error": "In our tests on 28 metals, its plasma frequencies missed the measured ones by 13% in the median and were mostly too high, most of all in the magnets Fe and FeSn, at 1.7 and 2.6 times the measured."}, "notes": ["These figures depend on the U, and this method can leave a real Mott insulator metallic.", "These are the figures of the magnetic order that is given, and can change much with that order.", "The remaining notes are on the crystal's structure and ground state.", "r²SCAN+U can choose the wrong magnetic order, or give one to a crystal that really has none."], "caution": "Some of these results are doubtful; see the notes after them.", "structure": {"cell": {"a": 15.619, "c": 3.875}, "sites": [["Mo", "2a", 0, 0, 0], ["Mo", "2c", 0, 0.5, 0.25], ["Mo", "8g", 0.0854, 0.2273, -0.0014], ["Mo", "8g", 0.1374, 0.6818, 0.9986], ["O", "2b", 0, 0, 0.5], ["O", "8g", 0.0207, 0.7215, -0.0011], ["O", "8g", 0.0563, 0.1193, 0.0004], ["O", "8g", 0.0593, 0.4259, 0.4979], ["O", "8g", 0.108, 0.2538, 0.4994], ["O", "8g", 0.1545, 0.654, 0.5006], ["O", "8g", 0.1812, 0.7836, 1.002]], "relaxed_in": "r²SCAN+U (U = 2.7 eV on Mo)", "starting_structure": "a calculated one from the Open Quantum Materials Database"}, "values": {"plasma_frequency_eV": null, "rms_fermi_velocity_1e5_m_per_s": null, "resistivity_times_mean_free_path_1e-16_ohm_m2": null, "spin_polarisation_of_current_percent": null}, "ground_state": {"method": "r²SCAN+U", "program": "dft", "energy_above_hull_meV_per_atom": 56, "magnetic_order": "ferrimagnetic", "kind_of_order_is_decided_in_this_method": false}, "notes_on_the_results": {"notes": ["BoltzTraP2 interpolated the bands from 214 irreducible k-points. The sums over the Fermi surface are at 300 K, without spin–orbit coupling. The plasma frequency is Drude's, unscreened. All electrons are taken to have one mean free path λ, which isn't calculated. Correlations that make electrons heavier are left out. The figures below failed a check, so they are only a guide, and aren't given as values.", "The plasma frequency is 0.01 eV in the ab plane and 2.14 along c, with a root mean square of 1.24. The root-mean-square velocity is 7.37 × 10⁵ m/s.", "The resistivity times λ is over 100000 × 10⁻¹⁶ Ω m² in the ab plane and 78.7 along c, with a harmonic mean of 236. A product of over 999 isn't given as a value, since it is only rough, and the k-mesh's noise can make it far too low.", "The mean plasma frequency is 1.24 eV for the majority spin and 0.00 eV for the minority spin, which add in squares. In these sums the two spins have 0.01 and 0.00 states per eV and atom. With one relaxation time, the current's spin polarisation is 100%, in favour of the majority spin.", "With under 0.02 states per eV and atom at the Fermi level the sums are unsure, since the k-meshes may miss or misjudge such small pockets of carriers.", "A plasma frequency under 0.2 eV may be mostly the k-mesh's noise.", "The remaining notes are on the crystal's structure and ground state.", "Another structure of this formula, one from the Materials Project in space group Pmmn, lies 6 meV per atom below the crystal.", "The magnetic order is undecided, since the runs disagree on how the lowest states rank.", "A U works against bonds between atoms of Mo or W, and favours moments in their place. In this crystal, atoms of Mo or W have moments, and their polyhedra share edges or faces. Not all such neighbours really bond. But if these do, their moments, their couplings and the gap may be false, and a form with shorter bonds may be more stable. An oxide may also seem much more stable than it is: of 36 with such moments, the U lowered the energy above the hull in 28, and by over 100 meV per atom in 11.", "The crystal comes out as a metal with its U, which suits insulators: a U favours moments, and an order of charges or orbitals that would open a gap can be missed."]}, "run_times": {"this_property": ["r²SCAN+U single point with band energies, 5 runs (35 atoms, 324 k-points, spin-polarised): from 1.8 min (bands at 34 k-points) to 6.7 min (bands at 320 k-points) on 16 vCPUs (AMD EPYC), summing to 21 min.", "BoltzTraP2, band interpolation and Boltzmann transport, 3 runs (35 atoms, 6 bands): from 2 s (214 irreducible k-points) to 3 s (91 irreducible k-points) on 4 vCPUs, summing to 8 s.", "Together these used 5.5 vCPU-hours."]}}